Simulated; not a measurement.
{"material": "GaN with Ca on 12.5% of the cation sites and Si on 12.5% of the cation sites, stress-free", "series": ["GaN with 6 X on cation sites and 6 Si on cation sites, in a cell of 48 formula units, stress-free: the element X changes", "GaN with 6 Ca on cation sites and 6 X on cation sites, in a cell of 48 formula units, stress-free: the element X changes", "GaN with n Ca on cation sites and n Si on cation sites, in a cell of 48 formula units, stress-free: the number n changes"], "method": "Plane-wave PAW DFT in our DFT code, with static nuclei, in a neutral periodic cell of 48 formula units, Ga36Ca6Si6N48. Structures were searched with the learned potential PET-MAD, which also proposed the steps, and relaxed on r²SCAN+rVV10's forces at the k-point (¼, ¼, ¼). Values in r²SCAN, PBEsol and LDA are each relaxed again in that functional, on its own lattice, and HSE06's are single points on the r²SCAN+rVV10 structures. Energies, gaps and charges are taken on four k-points that include Γ, after a search for lower electronic states, which also tries spin in the main method, and in the others if the gap is narrow. A gap is between the last filled and the first empty level there, a defect's included. The smooth cutoff is centred at 570 eV, or 510 eV in HSE06. The cell's size and c/a are free, and it keeps its hexagonal or cubic shape. The cations are in one fixed quasi-random arrangement. Coordinations are Hoppe's effective ones, with their weighted bond lengths. The layered structure is the wurtzite's own cell, relaxed with each column's mean buckling held at zero, so it needn't be a minimum. Rock salt and zinc blende have a quasi-random arrangement of their own. Two cells' levels are lined up by the mean electrostatic potential at their N atoms. There is no vibrational, surface or interface energy.", "known_errors": ["The checks against measurements give mean differences, for r²SCAN+rVV10 unless another method is named. Our marks were set beforehand. A value's is in brackets, and changes between compositions or stresses have to be within 50% of their size, with 80% going the right way.", "The lattice constant a, against AlScN and GaScN films: 0.8% off on 13 values (mark 1%); the changes are 31% off; 9 of 9 go the right way. This met our marks.", "The ratio c/a, against AlScN, AlBN, GaScN and ZnMgO films: 0.9% off on 20 values (mark 1.5%); the changes are 33% off; 12 of 12 go the right way. This met our marks.", "The HSE06 gap, against AlScN, AlBN, AlYN and ZnMgO films: 12% off on 13 values (mark 10%); the changes are 39% off; 7 of 8 go the right way. This missed our marks.", "The dopant's share past which rock salt is lower than wurtzite, against where it first appears in films: 33% off on 4 values (mark 25%). This missed our marks. It's 49% against 35 to 40% in AlScN, 37% against 58% in ZnMgO, and 19% against 30% in AlCrN.", "Other dopants weren't checked, nor the effects of vacancies or strain.", "VASP's r²SCAN+rVV10 differs by 1% on 7 energies (of 339 meV per formula unit on average).", "In undoped crystals, on 33 energies (of 350 meV per formula unit on average), the differences from the RPA are 3% for r²SCAN+rVV10, 5% for r²SCAN, 9% for PBEsol, 6% for LDA and 4% for HSE06.", "A doped cell's stress-free phases are searched twice, the second time harder. So a lower form may remain.", "Another quasi-random arrangement of the dopants changed 36 energies between phases by 5% on average, and 27 meV per formula unit at most."], "energy_over_the_wurtzite_phase_meV_per_formula_unit": {"layered hexagonal (held flat)": {"r²SCAN+rVV10": 414.9, "r²SCAN": 422.1, "PBEsol": 379.8, "LDA": 389.8, "HSE06": 420.7, "methods_agree_on_the_sign": "yes"}, "zinc blende": {"r²SCAN+rVV10": -4.1, "r²SCAN": -3.3, "PBEsol": -5.4, "LDA": -6.5, "HSE06": -0.2, "methods_agree_on_the_sign": "too close to tell"}}, "lowest_of_these": {"r²SCAN+rVV10": "zinc blende", "r²SCAN": "zinc blende", "PBEsol": "zinc blende", "LDA": "zinc blende", "HSE06": "zinc blende or wurtzite (within 2 meV)"}, "changes": {"from": "GaN, stress-free", "the layered hexagonal (held flat) phase's energy over the wurtzite phase's, in meV per formula unit": {"r²SCAN+rVV10": -75.3, "r²SCAN": -73.3, "PBEsol": -88.3, "LDA": -97.2, "HSE06": -69.0, "methods_agree_on_the_sign": "yes"}, "the zinc blende phase's energy over the wurtzite phase's, in meV per formula unit": {"r²SCAN+rVV10": -17.8, "r²SCAN": -17.3, "PBEsol": -17.0, "LDA": -17.3, "HSE06": -19.1, "methods_agree_on_the_sign": "yes"}, "the wurtzite phase's gap, in eV": {"r²SCAN+rVV10": -0.66, "r²SCAN": -0.66, "PBEsol": -0.59, "LDA": -0.61, "HSE06": -0.66, "methods_agree_on_the_sign": "yes"}, "the wurtzite phase's last filled and first empty levels, in eV": {"HSE06": [0.39, -0.27]}}, "phases": {"wurtzite": {"search": "PET-MAD relaxed 51 starts, of which 51 kept this phase, and r²SCAN+rVV10 refined 2.", "r²SCAN+rVV10": {"a_A": 3.22, "c_A": 5.203, "c_over_a": 1.616, "mean_u": 0.3789, "least_and_most_buckling_of_a_column_A": [0.28, 0.79], "volume_per_cation_site_A3": 23.36, "by_element": {"Ga": {"coordination": 3.8, "bond_A": 1.945, "bader_charge_e": 1.65}, "Si": {"coordination": 3.9, "bond_A": 1.78, "bader_charge_e": 3.13}, "Ca": {"coordination": 4.0, "bond_A": 2.244, "bader_charge_e": 1.44}, "N": {"coordination": 3.5, "bond_A": 1.916, "bader_charge_e": -1.81}}}, "r²SCAN": {"a_A": 3.228, "c_A": 5.214}, "PBEsol": {"a_A": 3.225, "c_A": 5.211}, "LDA": {"a_A": 3.194, "c_A": 5.164}, "gap_eV": {"r²SCAN+rVV10": 1.71, "r²SCAN": 1.7, "PBEsol": 1.3, "LDA": 1.52, "HSE06": 2.6}}, "layered hexagonal (held flat)": {"r²SCAN+rVV10": {"a_A": 3.379, "c_A": 4.589, "c_over_a": 1.358, "mean_u": 0.5, "least_and_most_buckling_of_a_column_A": [0.0, 0.0], "volume_per_cation_site_A3": 22.69, "by_element": {"Ga": {"coordination": 3.8, "bond_A": 1.963, "bader_charge_e": 1.68}, "Si": {"coordination": 4.1, "bond_A": 1.832, "bader_charge_e": 3.1}, "Ca": {"coordination": 4.7, "bond_A": 2.263, "bader_charge_e": 1.43}, "N": {"coordination": 3.5, "bond_A": 1.945, "bader_charge_e": -1.82}}}, "r²SCAN": {"a_A": 3.383, "c_A": 4.647}, "PBEsol": {"a_A": 3.388, "c_A": 4.583}, "LDA": {"a_A": 3.358, "c_A": 4.533}, "gap_eV": {"r²SCAN+rVV10": 1.62, "r²SCAN": 1.53, "PBEsol": 1.2, "LDA": 1.41, "HSE06": 2.45}, "last_filled_and_first_empty_levels'_shifts_from_the_wurtzite_phase_eV": {"HSE06": [0.07, -0.09]}}, "rock salt": {"search": "PET-MAD relaxed 27 starts, of which 0 kept this phase, and r²SCAN+rVV10 refined 2.", "not_found": "In r²SCAN+rVV10 it distorted past our own limit of 0.40 Å rms. It ended 0.65 Å rms from that lattice's sites. That end lies at +580.4 meV per formula unit from the wurtzite phase."}, "zinc blende": {"search": "PET-MAD relaxed 51 starts, of which 51 kept this phase, and r²SCAN+rVV10 refined 2.", "r²SCAN+rVV10": {"a_A": 4.534, "volume_per_cation_site_A3": 23.3, "by_element": {"Ga": {"coordination": 3.9, "bond_A": 1.95, "bader_charge_e": 1.64}, "Si": {"coordination": 3.9, "bond_A": 1.773, "bader_charge_e": 3.12}, "Ca": {"coordination": 4.0, "bond_A": 2.239, "bader_charge_e": 1.44}, "N": {"coordination": 3.5, "bond_A": 1.919, "bader_charge_e": -1.8}}}, "r²SCAN": {"a_A": 4.543}, "PBEsol": {"a_A": 4.54}, "LDA": {"a_A": 4.499}, "gap_eV": {"r²SCAN+rVV10": 1.77, "r²SCAN": 1.77, "PBEsol": 1.33, "LDA": 1.53, "HSE06": 2.69}, "last_filled_and_first_empty_levels'_shifts_from_the_wurtzite_phase_eV": {"HSE06": [-0.15, -0.06]}}}, "r²SCAN+rVV10_structure_of_the_wurtzite_phase": {"cell_A": [[9.66, 0.0, 0.0], [0.0, 11.155, 0.0], [0.0, 0.0, 10.406]], "fractional_positions": {"Ga": "0.0002 0.9893 0.0005; 0.1697 0.2547 0.0007; 0.9997 0.1664 0.2495; 0.1608 0.4146 0.2532; 0.0002 0.9979 0.5017; 0.1631 0.2570 0.4976; 0.9964 0.1685 0.7484; 0.1620 0.4210 0.7393; 0.0017 0.4967 0.9985; 0.9925 0.6617 0.2511; 0.1654 0.9172 0.2513; 0.9979 0.5017 0.5021; 0.1533 0.7473 0.4969; 0.9966 0.6672 0.7506; 0.1583 0.9067 0.7550; 0.3328 0.1703 0.2484; 0.4989 0.4201 0.2499; 0.5001 0.2560 0.4950; 0.3254 0.4989 0.0102; 0.5015 0.7348 0.0048; 0.5061 0.9243 0.2562; 0.5117 0.7461 0.4925; 0.5087 0.9033 0.7514; 0.8341 0.2561 0.9982; 0.6687 0.1685 0.2525; 0.6688 0.0002 0.5057; 0.8334 0.2464 0.5004; 0.6644 0.1746 0.7459; 0.8362 0.4165 0.7455; 0.6760 0.4973 0.0052; 0.8323 0.7470 0.9977; 0.8293 0.9189 0.2574; 0.6687 0.5008 0.4966; 0.8341 0.7513 0.5015; 0.6770 0.6654 0.7457; 0.8391 0.9154 0.7484", "Si": "0.1650 0.7400 0.0083; 0.5011 0.2678 0.0112; 0.3336 0.6579 0.2511; 0.3263 0.5002 0.4931; 0.8362 0.4163 0.2535; 0.6697 0.6611 0.2534", "Ca": "0.3359 0.9967 0.9848; 0.3330 0.9999 0.5005; 0.3294 0.1686 0.7479; 0.5001 0.4221 0.7566; 0.3337 0.6806 0.7503; 0.6707 0.0087 0.9840", "N": "0.9965 0.9986 0.1883; 0.1623 0.2531 0.1885; 0.9993 0.1663 0.4355; 0.1705 0.4289 0.4361; 0.0026 0.0037 0.6900; 0.1398 0.2632 0.6781; 0.0017 0.1625 0.9414; 0.1664 0.4191 0.9353; 0.9856 0.4918 0.1932; 0.1762 0.7358 0.1870; 0.9918 0.6613 0.4337; 0.1439 0.9022 0.4292; 0.9964 0.5041 0.6883; 0.1396 0.7543 0.6763; 0.0120 0.6633 0.9531; 0.1493 0.8821 0.9494; 0.3348 0.9988 0.2104; 0.5064 0.2563 0.1856; 0.3307 0.1946 0.4295; 0.4878 0.4327 0.4370; 0.3322 0.9722 0.7209; 0.5158 0.2472 0.6696; 0.3526 0.2022 0.9624; 0.5003 0.4225 0.9830; 0.3259 0.5074 0.1999; 0.5022 0.7196 0.2013; 0.3295 0.6544 0.4238; 0.5233 0.9037 0.4340; 0.3139 0.4988 0.6539; 0.5301 0.7490 0.6700; 0.3167 0.6643 0.9693; 0.5113 0.8818 0.9329; 0.6704 0.0042 0.2005; 0.8331 0.2676 0.1922; 0.6677 0.1688 0.4366; 0.8350 0.4134 0.4234; 0.6719 0.0033 0.6978; 0.8333 0.2514 0.6876; 0.6513 0.2094 0.9383; 0.8388 0.4192 0.9366; 0.6861 0.5047 0.2028; 0.8159 0.7425 0.1926; 0.6745 0.6618 0.4204; 0.8337 0.9166 0.4442; 0.6904 0.5084 0.6751; 0.8367 0.7513 0.6881; 0.6712 0.6553 0.9387; 0.8525 0.9012 0.9310"}}, "run_times": ["one phase's search with PET-MAD, and its r²SCAN+rVV10 relaxations in our DFT code, 6 runs (96 atoms): 86 to 741 s each on 8 vCPUs (AMD EPYC).", "one route's r²SCAN+rVV10 relaxations and elastic bands in our DFT code, with starts and steps from PET-MAD (96 atoms): 1,234 s on 8 vCPUs (Intel Xeon).", "r²SCAN+rVV10 single points in our DFT code, with a search for lower electronic states and Bader charges (96 atoms): 737 s on 8 vCPUs (Intel Xeon).", "the phases, bands and saddle relaxed again in r²SCAN, in our DFT code, with steps from PET-MAD (96 atoms): 918 s on 8 vCPUs (Intel Xeon).", "r²SCAN single points in our DFT code, with a search for lower electronic states (96 atoms): 112 s on 8 vCPUs (AMD EPYC).", "the phases, bands and saddle relaxed again in PBEsol, in our DFT code, with steps from PET-MAD (96 atoms): 629 s on 8 vCPUs (Intel Xeon).", "PBEsol single points in our DFT code, with a search for lower electronic states (96 atoms): 139 s on 8 vCPUs (Intel Xeon).", "the phases, bands and saddle relaxed again in LDA, in our DFT code, with steps from PET-MAD (96 atoms): 529 s on 8 vCPUs (Intel Xeon).", "LDA single points in our DFT code, with a search for lower electronic states (96 atoms): 220 s on 8 vCPUs (Intel Xeon).", "HSE06 single points in our DFT code, with a search for lower electronic states (96 atoms): 1,641 s on 16 vCPUs (Intel Xeon)."]}